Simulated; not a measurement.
{"formula": "LaNi2Ge3", "space_group": "I4/mmm", "property": "optical response and colour of a metal", "method": {"name": "r²SCAN", "program": "dft", "known_error": "In our tests on 21 metals, its reflectance near 633 nm missed the measured one by 4 percentage points in the median, but by 19 to 28 in copper, TiN and AuAl₂, and in an earlier test by 38 in VN."}, "notes": ["The spectrum is that of independent particles, without local fields or spin–orbit coupling. The free electrons' damping isn't calculated, but taken as 0.1 eV. The transitions between bands are smeared by 0.1 eV, and their lifetimes, which would smooth peaks and dips, are left out.", "A reflectance is a flat surface's at normal incidence, and the colour is that of its mirror reflection in daylight. They and ε are means over polarisations. The film is free-standing and has that mean ε, and the sunlight is AM1.5G. The sphere is far smaller than the wavelength, and a value for a range is a mean over photon energy.", "r²SCAN misplaces the f levels of La, so the transitions from or to them are unreliable.", "The lowest plasmon is taken as the first energy at which ε₁ rises through zero with an ε₂ under 2, or under 5 if that zero is sharp. The strongest peak of energy loss can lie far higher. Over 8 eV ε₁ often grazes zero, so the plasmon can be many eV wide, and another zero could have counted. Its energy hasn't been tested against measurement."], "values": {"unscreened_plasma_energy_of_free_electrons_eV": 3.98, "least_unscreened_plasma_energy_over_polarisations_eV": 2.55, "polarisation_of_plasmon_and_onset": "across c", "lowest_plasmon_eV": 15.24, "interband_onset_eV": null, "reflectance_percent": {"450 nm": 44, "550 nm": 45, "633 nm": 47, "650 nm": 48}, "permittivity_at_633_nm": {"ε1": -0.15, "ε2": 13}, "interband_ε2": {"0.5 eV": 67, "0.75 eV": 49, "1 eV": 31, "1.25 eV": 22, "1.5 eV": 19, "2 eV": 13, "3 eV": 13, "5 eV": 9.8}, "plasmonic_quality_−ε1/ε2_at_633_nm": 0.01, "colour_CIELAB": {"L*": 73, "a*": 1, "b*": 1, "C*": 1}, "sunlight_absorbed_by_an_opaque_piece_percent": 44, "daylight_through_a_10_nm_film_percent": 33, "width_of_hyperbolic_range_eV": 0.0, "absorption_of_a_small_sphere_in_water_um2_per_um3": {"400 to 700 nm": 16, "700 to 1350 nm": 7.1}, "mean_interband_ε2_from_800_to_2500_nm": 35}, "structure": {"cell": {"a": 4.159, "c": 24.354}, "sites": [["La", "4e", 0, 0, 0.1526], ["Ni", "4d", 0, 0.5, 0.25], ["Ni", "4e", 0, 0, 0.4025], ["Ge", "4e", 0, 0, 0.3009], ["Ge", "8g", 0, 0.5, 0.0507]], "relaxed_in": "r²SCAN", "starting_structure": "a calculated one from the Alexandria database"}, "ground_state": {"method": "r²SCAN", "program": "dft", "energy_above_hull_meV_per_atom": 62, "magnetic_order": "none"}, "notes_on_the_results": {"notes": ["The free electrons' plasma energy is 3.98 eV (4.5 across c and 2.6 along c). The plasmon is given for light polarised across c, where the crystal conducts best. That polarisation's ε₁ first rises through zero at 2.35 eV, but with an ε₂ of 14 that is too damped to count as a plasmon. The lowest zero that is sharp, or has little loss, is the plasmon at 15.24 eV.", "For light polarised across c, the ε₂ of the transitions between bands is already over 1 at 0.3 eV, the lowest energy that is looked at, so no onset is given. A clear window, in which it stays under 1 just above the plasmon, is looked for only where the plasmon lies under 5 eV.", "At 633 nm, by axis, ε is −2.7 + 15i across c and 5.0 + 9.3i along c. Depending on the polarisation, it reflects 53% across c and 35% along c, a contrast of 18 points.", "The absorption of a small sphere of it in water has no strong, clear peak between 0.5 and 5 eV, but rises to 52 μm² per μm³ by 5 eV. The sphere's plasmon needs ε₁ near −3.5 and a small ε₂.", "From 2.97 eV to 4.45 eV, ε₁ is negative for one polarisation and positive for another, and that is the widest of several such stretches. But to count as hyperbolic it has to be larger in size than ε₂ in both, and no such range is 0.05 eV wide. Within that stretch it comes nearest at 4.08 eV, where ε is −0.99 + 11i across c and 1.5 + 15i along c."]}, "run_times": {"this_property": ["r²SCAN single point with independent-particle optics (12 atoms, 288 k-points, 199 bands, k·p interpolation between the k-points): 3.7 min on 4 vCPUs (AMD EPYC)."]}}